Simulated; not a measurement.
{"formula": "CuZn", "space_group": "Pm-3m", "property": "relaxed structure and ground state", "method": {"name": "LAK", "program": "VASP 6.6.1", "in_general": "The crystal is relaxed with density functional theory in VASP, a plane-wave PAW code, using LAK, a meta-GGA functional, with spin. DFT starts from a learned potential's guess (PET-MAD or PET-OMat) where that lies near the starting structure, and from the starting structure too where the guess goes far. A few collinear magnetic orders are tried wherever a moment survives, and the relaxation keeps the starting symmetry unless such an order lowers it. All this is at 0 K, for perfectly ordered crystals, without zero-point energy, spin–orbit coupling, a Hubbard U or long-range dispersion forces. VASP gives the energies, forces and stresses, and our own optimiser moves the atoms and the cell, with the stress corrected for the finite cutoff."}, "values": {"volume_Å3_per_atom": 13.2, "density_g_per_cm3": 8.11, "formation_energy_eV_per_atom": -0.097, "band_gap_eV": 0.0, "magnetic_order": "none"}, "structure": {"cell": {"a": 2.978}, "sites": [["Cu", "1a", 0, 0, 0], ["Zn", "1b", 0.5, 0.5, 0.5]], "relaxed_in": "LAK", "starting_structure": "a measured one from the Crystallography Open Database", "before_relaxation": {"space_group": "Pm-3m", "cell": {"a": 2.945}, "sites": [["Cu", "1a", 0, 0, 0], ["Zn", "1b", 0.5, 0.5, 0.5]]}}, "measured": ["Measured at an unlisted temperature: a = 2.945 Å (Wyckoff, Crystal Structures, volume 1, 1963; COD 9008814). The relaxed volume is 3.4% larger."], "notes_on_the_results": {"notes": ["Relaxed CuZn: space group Pm-3m, 2 atoms in the primitive cell, 13.20 Å³ per atom, 8.11 g/cm³", "Neighbours: Cu has 8 Zn at 2.58 Å and 6 Cu at 2.98 Å. Zn has 8 Cu at 2.58 Å and 6 Zn at 2.98 Å.", "Formation energy: −0.097 eV per atom, from fcc Cu (space group Fm-3m) and hcp Zn (space group P6_3/mmc).", "Magnetism: no moments. No lower state came from starting with parallel spins.", "Band gap (LAK): none, so it is a metal. The density of states at the Fermi level, averaged over about 0.1 eV, is 0.25 per eV per atom."]}, "run_times": {"this_calculation": ["VASP, LAK single point, 3 runs (2 atoms, light settings): from 20 s (1,458 k-points) to 64 s (1,458 k-points, spin-polarised) on 4 vCPUs (AMD EPYC), summing to 1.8 min.", "The learned potential PET-OMat, finite-difference Hessian to precondition DFT's relaxation, 2 runs (2 atoms): 8 to 10 s each on 4 vCPUs (Intel Xeon).", "VASP, LAK relaxation, 2 runs (2 atoms): 1.9 min (4,394 k-points, 3 steps) and 2.9 min (2,048 k-points, 4 steps) on 4 vCPUs (AMD EPYC).", "VASP, LAK single point with band energies (2 atoms, 13×13×13 k-mesh, bands at 146 k-points): 56 s on 4 vCPUs (AMD EPYC).", "Together these used 31 vCPU-minutes."]}}